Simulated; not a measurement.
{"step": "Ir(cod)(Cp)* + O* → Ir(cyclo[CH2CH2CHCHCH2CHCHCH])(Cp)* + OH*", "abbreviations": {"cod": "1,5-cyclooctadiene, C8H12", "Cp": "cyclopentadienyl, C5H5"}, "face": "Ir(100)", "about": "Part of a network of reactions for the thermal atomic layer deposition of Ir on itself. The slab was cut from the crystal at rev-vdW-DF2's lattice (a = 3.859 Å), and is 7.7 Å thick, with its lowest 60% of atoms held. In rev-vdW-DF2 its surface energy is 22% above that of the lowest face that was tried, (111). In rev-vdW-DF2's tests of this slab with Cl, CO and an adatom, a finer k-mesh than the energies' moved an energy of adsorption by up to 0.009 eV (0.5%), a wider cell (where the site was the same) by 0.02 eV (0.9%), and more held layers by 0.06 eV (3.3%), where the percentages are of those energies' mean size. This face is as it was cut. A real clean Ir(100) takes on a denser, nearly hexagonal top layer, which many adsorbates undo, and which wasn't calculated.", "method": "Plane-wave PAW DFT in our DFT code. rev-vdW-DF2 made the structures and vibrations, from starts that learned potentials proposed, and r²SCAN+rVV10, optB88-vdW and RPBE are single points on those structures. optB88-vdW is close kin to rev-vdW-DF2, so their agreement shows little, and RPBE has no dispersion, so it binds large fragments too weakly. A star marks what is adsorbed. Each fragment is alone in its cell on a clean face, where a film that grows is crowded and rough. Energies are electronic, with no zero-point energy unless they say so. The slab is Ir125, with its lowest 75 atoms held, in a cell of 1.86 nm² by 30 Å, with a dipole correction. Its k-mesh is 2×2 shifted for structures and 3×3 shifted for energies, which are extrapolated from a Gaussian smearing of 0.2 eV. Each energy had a search for lower electronic states. rev-vdW-DF2's also tested for a magnet, and the other methods have spin only where it found one. Wavenumbers are with the slab held still, so by the reduced mass the stretch of a bond to one of its atoms is too low, by up to about half where that atom is much the lighter. Reactants and products are each at their lowest found, and apart, from runs that aren't among those timed here. For a metal complex that any cycle doses, a whole silane, H2, O2, O3 and N2O, that is only among the forms in which it lands from the gas. Atoms count as bonded within 1.22 times the sum of their covalent radii plus 0.1 Å, and hollows of different stacking aren't told apart.", "search": "The learned potential PET-MAD began 18 scans and 40 guesses with the bonds half made, and refined the lowest, which it also tried at 24 other places. Another learned potential climbed from 32 copies of the lowest tops. DFT tried 3 of the lowest paths, and a lower one may exist. Moves between sites and conformers are taken to be faster than the step. One calculator jumped between all these structures, which is the likely cause of any warning on its trajectory's energy.", "known_errors": ["Against 15 barriers of small molecules on Ru, Rh, Ir and NiAl, derived from measurements (three are those of functionals that match molecular beams, one of them RPBE), the mean absolute error was 0.41 eV (46% of the mean size) in rev-vdW-DF2, 0.50 (55%) in r²SCAN+rVV10, 0.35 (39%) in optB88-vdW and 0.16 (18%) in RPBE. On average rev-vdW-DF2 put the 7 from the gas 0.56 eV (77%) too low, the 5 splittings on the surface 0.29 eV (31%) too low and the 3 recombinations 0.28 eV (22%) too high. In rev-vdW-DF2, 29 differences between them of over 0.2 eV (0.87 on average) were 58% off, and 86% had the right sign. So rev-vdW-DF2 missed our pass mark (0.2 eV and 25%, with differences under 50% off and 85% right in sign). RPBE met it. Trends between faces are barely tested. No measured case had a halogen, a precursor or a large ligand, or was on Mo or a silicide.", "In all 26 whole reactions that were checked against tabulated enthalpies (of metal halides, carbonyls and RuO₄), all four methods put the way from the gaseous precursor to the film too far uphill, by a mean 1.6 to 1.9 eV a molecule (47% to 57% of the mean size). Their spread doesn't show this error, and how it's shared among the steps is unknown.", "A random 162 steps were searched again on PET-MAD alone, about three times as hard and from another seed. In rev-vdW-DF2 its top was over 0.1 eV lower (about 14% of a typical barrier) in 24, and that much higher in 11. Only 10 of the lower ones were converged saddles that lead to the products, and those were at most 0.5 eV lower.", "As a test of the program alone, VASP made r²SCAN+rVV10 single points on the same structures for 1099 steps of smaller fragments without spin. Its barriers differed from our DFT code's by a mean 0.004 eV (0.6% of their mean size), and by at most 0.03."], "outcome": "The top is a saddle that was converged on DFT's forces, with a negative curvature along its mode. DFT relaxations from its two sides gave the structures before and after it. Those could stop at 0.05 eV/Å, so either may be a shelf and no true minimum.", "top_above_the_reactants_eV": {"r²SCAN+rVV10": 1.64, "optB88-vdW": 1.44, "RPBE": 1.38}, "reaction_energy_eV": {"rev-vdW-DF2": -3.35, "r²SCAN+rVV10": -3.83, "optB88-vdW": -3.18, "RPBE": -1.72, "range": "2.11 eV, 70% of their mean size (0.65 eV without RPBE)", "signs": "agree"}, "rates": {"about": "By transition-state theory, at kT/h over the highest in free energy of the top and the two sides, with no tunnelling, diffusion or count of equivalent paths. Where two fragments meet, a constant is per site, and is to be multiplied by both coverages. The adsorbate's atoms vibrate harmonically on a rigid slab, with imaginary modes and those under 50 cm⁻¹ raised to that, which understates the entropy of what is loosely bound.", "°C": [200, 300, 400], "forward": {"rev-vdW-DF2_zero_point_change_to_the_top_eV": -0.18, "rev-vdW-DF2_prefactor_over_the_top_at_300_°C_per_s": "3.1e+12", "log10_rate_constant_per_s": {"rev-vdW-DF2": [-1.8, 0.7, 2.5], "r²SCAN+rVV10": [-3.2, -0.4, 1.5], "optB88-vdW": [-1.0, 1.4, 3.1], "RPBE": [-0.4, 1.9, 3.5], "range": [2.8, 2.3, 2.0], "range_without_RPBE": [2.2, 1.8, 1.6]}}, "backward": {"rev-vdW-DF2_zero_point_change_to_the_top_eV": -0.08, "rev-vdW-DF2_prefactor_over_the_top_at_300_°C_per_s": "3.8e+14", "log10_rate_constant_per_s": {"rev-vdW-DF2": [-36.4, -27.5, -21.2], "r²SCAN+rVV10": [-43.0, -32.9, -25.8], "optB88-vdW": [-33.8, -25.3, -19.4], "RPBE": [-17.7, -12.0, -8.0], "range": [25.3, 20.9, 17.8], "range_without_RPBE": [9.2, 7.6, 6.4]}}}, "in_rev-vdW-DF2": {"apart": {"Ir(cod)(Cp)*": "C to 1 Ir (×5)", "O*": "O to 2 Ir", "Ir(cyclo[CH2CH2CHCHCH2CHCHCH])(Cp)*": "Ir to 4 Ir; C to 1 Ir (×8)", "OH*": "O to 2 Ir"}, "along_the_path": {"before": {"eV_against_the_top_on_the_structures_mesh": -1.06, "parting_C9–H11_Å": 1.1, "forming_H11–O32_Å": 3.18, "bonded": "C to 1 Ir; O to 2 Ir"}, "top": {"eV_against_the_top_on_the_structures_mesh": 0.0, "parting_C9–H11_Å": 1.36, "forming_H11–O32_Å": 1.27, "bonded": "C to 1 Ir; H to 1 Ir; O to 2 Ir"}, "after": {"eV_against_the_top_on_the_structures_mesh": -1.19, "parting_C9–H11_Å": 2.9, "forming_H11–O32_Å": 0.99, "bonded": "C to 1 Ir; O to 2 Ir"}}, "at_the_top": {"bonds_to_the_slab_Å": {"C9–Ir(s)": [2.26], "H10–Ir(s)": [1.9], "O32–Ir(s)": [2.0, 2.02]}, "own_bonds_Å": {"Ir1–C2": 2.13, "Ir1–C4": 2.14, "C2–C4": 1.44, "C4–C6": 1.52, "C6–C9": 1.53, "C9–H10": 1.19, "C9–H11": 1.36, "Ir1–C12": 2.12, "C9–C12": 1.5, "Ir1–C14": 2.12, "C12–C14": 1.45, "C14–C16": 1.53, "C2–C19": 1.52, "C16–C19": 1.54, "Ir1–C22": 2.29, "Ir1–C24": 2.24, "C22–C24": 1.44, "Ir1–C26": 2.23, "C24–C26": 1.43, "Ir1–C28": 2.21, "C26–C28": 1.44, "Ir1–C30": 2.29, "C22–C30": 1.42, "C28–C30": 1.44}, "bader_charge_e": -0.37, "bader_charges_e": {"Ir1": 0.57, "C2": -0.08, "C4": -0.1, "C6": 0.04, "C9": -0.28, "C12": -0.09, "C14": -0.09, "C16": 0.05, "C19": 0.06, "C22": -0.08, "C24": -0.1, "C26": -0.09, "C28": -0.11, "C30": -0.07, "O32": -0.86}, "work_function_eV": {"clean": 5.81, "with_it": 4.79}, "d_band_centre_of_the_bonded_atoms_when_clean_eV": -2.03, "largest_move_of_a_slab_atom_Å": 0.12, "wavenumbers_cm-1": "1468i 20 30 41 54 57 90 111 122 143 196 217 255 271 297 315 328 342 376 404 410 461 466 488 513 560 569 574 596 678 704 768 789 794 800 808 810 817 823 840 860 874 880 886 899 921 950 964 981 984 994 1016 1029 1037 1042 1074 1098 1107 1133 1156 1165 1179 1204 1222 1235 1239 1281 1283 1309 1324 1330 1333 1336 1362 1377 1391 1406 1408 1432 1453 2037 2560 2902 2936 2947 2960 2982 2985 3003 3019 3023 3109 3130 3140 3144 3157", "structure_Å": "Ir1 0.00 0.00 4.67; C2 1.31 1.46 5.50; H3 1.95 1.01 6.28; C4 1.70 1.19 4.15; H5 2.56 0.53 3.99; C6 1.44 2.15 3.00; H7 2.28 2.05 2.25; H8 1.48 3.21 3.31; C9 0.12 1.80 2.31; H10 -0.30 2.81 1.85; H11 0.61 0.66 1.74; C12 -0.93 1.22 3.20; H13 -1.73 0.70 2.66; C14 -1.23 1.72 4.52; H15 -2.25 1.52 4.86; C16 -0.63 3.02 5.06; H17 -1.39 3.55 5.65; H18 -0.37 3.69 4.23; C19 0.60 2.72 5.94; H20 1.30 3.58 5.95; H21 0.28 2.58 6.98; C22 -0.75 -2.04 3.94; H23 -1.20 -2.18 2.96; C24 -1.45 -1.64 5.13; H25 -2.52 -1.48 5.21; C26 -0.50 -1.54 6.20; H27 -0.71 -1.31 7.24; C28 0.80 -1.82 5.63; H29 1.74 -1.83 6.18; C30 0.63 -2.16 4.25; H31 1.42 -2.42 3.54; O32 1.04 -0.50 1.47; Ir(s) -0.30 2.05 0.10; Ir(s) 2.49 -0.67 0.10; Ir(s) -0.39 -0.74 0.05"}}, "notes": ["Ir(cod)(Cp)* is taken as it lands from the gas, with no full bond from its Ir to the slab. A form with one may be much lower, and may be the one in which it lands on another face.", "Whatever has over nine atoms other than H is in a wider cell than the rest. Each energy is taken against its own cell's clean slab."], "doubts": ["Some of these results are doubtful; see the notes after them."], "notes_on_the_results": {"doubts": ["Ir(cyclo[CH2CH2CHCHCH2CHCHCH])(Cp)* has a ring that lies on the slab, and holds its Ir by only one carbon, so it's well on the way to splitting."]}, "run_times": ["a search for a fragment's poses with the learned potential PET-MAD (156 atoms): 2,049 s on 16 vCPUs (Intel Xeon).", "a search for a step's saddles with the learned potential PET-MAD (157 atoms): 3,940 s on 16 vCPUs (Intel Xeon).", "rev-vdW-DF2 search for a saddle and its ends in our DFT code, with the learned potential PET-MAD choosing the steps (157 atoms): 9,206 s on 16 vCPUs (Intel Xeon).", "rev-vdW-DF2 relaxation of a slab in our DFT code (125 atoms): 186 s on 16 vCPUs (Intel Xeon).", "a run of our DFT code that needed more memory, 2 runs (125 to 157 atoms): 224 to 231 s each on 16 vCPUs (AMD EPYC).", "rev-vdW-DF2 single point on a slab in our DFT code, with a search for lower electronic states, 2 runs (125 to 157 atoms): 673 to 959 s each on 32 vCPUs (AMD EPYC, Intel Xeon).", "r²SCAN+rVV10 single point on a slab in our DFT code, with a search for lower electronic states, 2 runs (125 to 157 atoms): 860 to 1,051 s each on 16 vCPUs (Intel Xeon).", "optB88-vdW single point on a slab in our DFT code, with a search for lower electronic states, 2 runs (125 to 157 atoms): 213 to 218 s each on 16 vCPUs (AMD EPYC).", "RPBE single point on a slab in our DFT code, with a search for lower electronic states, 2 runs (125 to 157 atoms): 152 to 204 s each on 16 vCPUs (AMD EPYC).", "rev-vdW-DF2 single point on a slab in our DFT code, with a search for lower electronic states (125 atoms): 294 s on 16 vCPUs (Intel Xeon).", "searches for saddles and their ends with a learned potential, and not DFT (157 atoms): 34 s on one shared H100.", "rev-vdW-DF2 force constants of an adsorbate by finite differences in our DFT code, 6 runs (157 atoms): 1,816 to 4,197 s each on 16 vCPUs (AMD EPYC, Intel Xeon)."]}